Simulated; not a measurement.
{"formula": "NiRuAl2", "space_group": "P4/mmm", "property": "orbital make-up of the electronic states", "method": {"name": "r²SCAN, with Löwdin's projections of the states", "program": "our DFT code", "known_error": "In our tests on 61 crystals, our DFT code and VASP agreed within 0.05 eV on a centre and 1 point on a share nine times in ten, but another choice of orbitals often changes a share by 10 to 60% of itself, and typically moves a centre by 0.1 eV, or by 0.3 for an early metal's d and 0.7 for a metal's p."}, "notes": ["Our DFT code projects the states on free atoms' orbitals, made orthogonal by Löwdin's method, and our own script averages over energy, so counts and shares are approximate.", "A shell's centre is the mean energy of the middle 80% of its filled states, over all its element's atoms, and its marks are the means around their 10% and 90% points. Its count includes its share of the bonds, so a formally empty shell has one too.", "Energies are from the Fermi level, and states are counted down to −12 eV, or −17 for Al 3p. A shell may have gaps between its marks, so its centre is a mean and needn't be a level. Weight in a distant band can pull a mark far out, and the centre too.", "Densities of states are of both spins, and are converged to about 5%, except beside narrow peaks and in dips. Those at the Fermi level are averaged over about 0.1 eV, so beside a steep edge they take in its tail.", "The rest of the states lies in shells that aren't named, such as most elements' outer s, or in no orbital, as between the atoms. Most metals' empty p shells aren't projected on, so their neighbours' counts and shares take in part of that weight."], "caution": "The crystal's structure or ground state is in some doubt; see the notes after the results.", "values": {"filled_shells": {"Ni 3d": {"electrons_per_atom": 8.9, "centre_eV": -2.41, "lower_mark_eV": -4.1, "upper_mark_eV": -1.4}, "Ru 4d": {"electrons_per_atom": 7.7, "centre_eV": -2.93, "lower_mark_eV": -5.6, "upper_mark_eV": -1.2}, "Al 3p": {"electrons_per_atom": 2.2, "centre_eV": -4.51, "lower_mark_eV": -8.2, "upper_mark_eV": -1.6}}, "states_at_the_fermi_level_per_eV_per_atom": 0.19, "mean_states_per_eV_per_atom_in_ranges_from_the_fermi_level": {"−1.5 to 0 eV": 0.48, "−0.3 to 0 eV": 0.18, "0 to 0.3 eV": 0.25, "0 to 1.5 eV": 0.38}, "shares_at_the_fermi_level_percent": {"Ru 4d": 34, "Al 3p": 30, "Ni 3d": 25, "the rest": 12}, "states_at_the_fermi_level_per_eV_per_atom_of_its_element": {"Ni 3d": 0.19, "Ru 4d": 0.25, "Al 3p": 0.11}}, "structure": {"cell": {"a": 4.074, "c": 3.012}, "sites": [["Ni", "1a", 0, 0, 0], ["Ru", "1c", 0.5, 0.5, 0], ["Al", "2e", 0, 0.5, 0.5]], "relaxed_in": "r²SCAN", "starting_structure": "a calculated one from the Open Quantum Materials Database"}, "ground_state": {"method": "r²SCAN", "program": "our DFT code", "energy_above_hull_meV_per_atom": 0, "magnetic_order": "none"}, "notes_on_the_results": {"notes": ["Within 1.5 eV of the Fermi level the density of states, per eV and atom and averaged over about 0.1 eV, is highest (1.20) at the lower end of that range. Within 1.5 eV of the Fermi level it is lowest (0.18) at −0.25 eV.", "The remaining notes are on the crystal's structure and ground state.", "Learned potentials relaxed some other structures of this formula and put them higher, and DFT didn't calculate them, so one may still be lower."]}, "run_times": {"this_property": ["Our DFT code, r²SCAN single point with density of states (4 atoms, 972 k-points, 5,632-point k-mesh for the density of states): 19 s on 4 vCPUs (AMD EPYC)."]}}